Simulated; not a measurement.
{"formula": "C17H13NO", "space_group": "P-1", "property": "band gap", "method": {"name": "HSE06, without phonons or spin–orbit coupling, but for the values that name the coupling", "program": "dft", "known_error": ""}, "notes": ["Coordinates of k are in the reciprocal axes of the conventional cell."], "caution": "The crystal's structure or ground state is in some doubt; see the notes after the results.", "values": {"band_gap_eV": 2.92, "gap_type": "indirect, but nearly direct", "valence_top_at": "zone-boundary point k = (0.5, 0, 0.5)", "conduction_bottom_at": "zone-boundary point k = (0.5, 0, 0)", "least_direct_gap_eV": 2.93, "least_direct_gap_at": "zone-boundary point k = (0.5, 0, 0.5)", "band_gap_with_spin_orbit_eV": 2.92}, "structure": {"cell": {"a": 7.455, "b": 8.826, "c": 9.43, "alpha": 94.23, "beta": 86.3, "gamma": 108.41}, "sites": [["C", "2i", 0.0878, 0.2644, 0.518], ["C", "2i", 0.104, 0.1665, 0.3993], ["C", "2i", 0.1921, 0.4261, 0.5228], ["C", "2i", 0.2217, 0.7037, 0.119], ["C", "2i", 0.2213, 0.2284, 0.2818], ["C", "2i", 0.2286, 0.1215, 0.1558], ["C", "2i", 0.2382, 0.8688, 0.0799], ["C", "2i", 0.2203, 0.3256, 0.9944], ["C", "2i", 0.2502, 0.1735, 0.0174], ["C", "2i", 0.2785, 0.9125, 0.9355], ["C", "2i", 0.2826, 0.0684, 0.9025], ["C", "2i", 0.3138, 0.4882, 0.4083], ["C", "2i", 0.3096, 0.8044, 0.826], ["C", "2i", 0.3295, 0.3904, 0.2889], ["C", "2i", 0.3149, 0.1099, 0.7593], ["C", "2i", 0.3446, 0.8498, 0.6879], ["C", "2i", 0.3459, 0.0026, 0.6549], ["H", "2i", 0.0222, 0.0414, 0.3933], ["H", "2i", 0.0067, 0.7859, 0.3929], ["H", "2i", 0.1138, 0.6136, 0.0585], ["H", "2i", 0.1798, 0.5019, 0.6163], ["H", "2i", 0.1863, 0.692, 0.2321], ["H", "2i", 0.1347, 0.3646, 0.0811], ["H", "2i", 0.3546, 0.6776, 0.0945], ["H", "2i", 0.3054, 0.6854, 0.8512], ["H", "2i", 0.3149, 0.2269, 0.7328], ["H", "2i", 0.4005, 0.6127, 0.412], ["H", "2i", 0.37, 0.7672, 0.6042], ["H", "2i", 0.3671, 0.0355, 0.545], ["H", "2i", 0.4314, 0.4396, 0.2036], ["O", "2i", 0.2736, 0.406, 0.8905], ["N", "2i", 0.2161, 0.9698, 0.1842]], "relaxed_in": "r²SCAN+rVV10", "starting_structure": "a measured one from the Crystallography Open Database"}, "ground_state": {"method": "r²SCAN+rVV10", "program": "dft", "energy_above_hull_meV_per_atom": 187, "band_gap_eV": 2.31, "magnetic_order": "none"}, "notes_on_the_results": {"notes": ["Spin–orbit coupling doesn't change the gap in r²SCAN on this structure, and so is taken not to change HSE06's.", "The remaining notes are on the crystal's structure and ground state.", "Its volume ends 9% smaller and its cell's a ends 12% shorter than in the measured structure from which it began. The calculation leaves out thermal and zero-point expansion."]}, "run_times": {"this_property": ["HSE06 single point with band energies (64 atoms, 3×3×3 k-mesh, bands at 7 k-points): 53 s on 32 vCPUs (Intel Xeon).", "r²SCAN single point, 2 runs (64 atoms): 13 s (3×3×3 k-mesh) and 16 s (72 k-points) on 16 vCPUs.", "r²SCAN single point with band energies, 3 runs (64 atoms, 3×3×3 k-mesh): from 19 s (bands at 35 k-points) to 37 s (bands at 77 k-points) on 16 vCPUs (Intel Xeon), summing to 81 s.", "r²SCAN+SOC single point with band energies (64 atoms, 3×3×3 k-mesh, with a search for the band edges over many further k-points): 34 s on 16 vCPUs (Intel Xeon).", "Together these used 67 vCPU-minutes.", "Of these, the runs added for a study of the band edges with spin–orbit coupling (methods run: r²SCAN, r²SCAN+SOC) used 38 vCPU-minutes.", "A calculation may also rest on runs that weren't added for it."]}}